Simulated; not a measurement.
{"formula": "Tl2ThTeO6", "space_group": "Fm-3m", "property": "spin–orbit splittings at the band edges", "method": {"name": "r²SCAN with spin–orbit coupling", "program": "dft", "known_error": "In our tests on 11 semiconductors with no atom heavier than tellurium, r²SCAN's split-off energies were typically 5% under the measured ones (in Carrier and Wei, arXiv:cond-mat/0403409), while its gaps are usually too narrow, and its spin splittings have had only one test against measurement (Sakano et al., arXiv:1205.3005)."}, "notes": ["The bands, and so the gap, were made self-consistent with spin–orbit coupling, with no atom moved.", "The crystal has an inversion, which with time reversal keeps every level twofold, so no band's spins are split.", "The remaining notes are on the crystal's structure and ground state.", "The gap in r²SCAN is typically 20 to 30% too narrow, by our tests."], "structure": {"cell": {"a": 8.509}, "sites": [["Tl", "8c", 0.25, 0.25, 0.25], ["Th", "4a", 0, 0, 0], ["Te", "4b", 0.5, 0.5, 0.5], ["O", "24e", 0.2719, 0, 0]], "relaxed_in": "r²SCAN", "starting_structure": "a calculated one from the Alexandria database"}, "values": {"r²SCAN_gap_without_the_coupling_eV": 2.72, "r²SCAN_gap_with_the_coupling_eV": 2.69, "valence_top_at": "X", "conduction_bottom_at": "X", "valence_spin_splitting_meV": 0, "valence_spin_splitting_coefficient_α_eV_Å": 0, "conduction_spin_splitting_meV": 0, "conduction_spin_splitting_coefficient_α_eV_Å": 0}, "ground_state": {"method": "r²SCAN", "program": "dft", "energy_above_hull_meV_per_atom": 31, "magnetic_order": "none"}, "notes_on_the_results": {"notes": ["Without the coupling, neither edge is a threefold level that lies clear of the other bands, so no split-off energy is given."]}, "run_times": {"this_property": ["r²SCAN+SOC single point with band energies (10 atoms, 4×4×4 k-mesh, with a search for the band edges over many further k-points): 12 s on 16 vCPUs (Intel Xeon)."]}}